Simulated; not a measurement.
{"title": "La dissolved in OsAl", "series": ["Guests in OsAl, on the Al site", "Guests in OsAl, on the Os site", "La in intermetallic compounds, on a host atom's site"], "method": "Plane-wave PAW DFT in our DFT code, in a neutral periodic cell of the ideal crystal, of fixed size, at 0 K, with no zero-point energy or spin–orbit coupling. The learned potential PET-MAD-S 1.6 proposed starting structures, and gives none of the values. r²SCAN relaxed them with quicker settings: a 2×2×2 k-mesh, a smearing of 0.2 eV, coarser grids, larger cores for a host's late metals, and plane waves that fade out around 390 eV. r²SCAN's energies are single points at those structures, on a 5×5×5 mesh (interpolated from a coarser one) with that cutoff at 570 eV and a search for lower electronic and magnetic states, and are extrapolated from a smearing of 0.1 eV to none. PBEsol, RPBE and optB86b-vdW gave single points on the coarse mesh, with spin only where r²SCAN has moments and with those structures stretched to each one's own lattice, and take r²SCAN's correction for the mesh.", "definitions": "A solution energy is that of putting one guest atom in the crystal, and is positive where that costs energy. The guest comes from double hexagonal close-packed La. A removed host atom goes to a reservoir at either of two limits. Each is where the host meets that pure element (hexagonal close-packed Os; face-centred cubic Al) or, if that comes first, where the other element's vacancies cost nothing. Each method has its own limits, which are named as in r²SCAN. These are outer bounds, which ignore antisites, the host's other compounds and any that the guest would form. A relaxation volume is by how much the defect would swell a free crystal, from the cell's pressure. The strain energy is roughly what that swelling would take off the solution energy, and hasn't been taken off. A route's highest saddle includes the making of any vacancy, and so is its activation energy in equilibrium, along its easiest direction. Routes and sites that aren't listed aren't compared, and may be lower.", "known_errors": "These solution energies haven't been checked against measurements. In compounds, activation energies were on average 51% off the measured ones, and 9 of 10 were too high. That misses our mark for the values. In tests, a final mesh 1.6 times as dense moved 9 solution energies by 0.03 eV on average (0.9% of their size, and 0.06 eV at most). Cells of twice the size moved 15 solution energies by 0.05 eV on average (1.4% of their size, and 0.19 eV at most). VASP in our DFT code's place moved 9 solution energies by 0.01 eV on average (0.3% of their size, and 0.03 eV at most).", "doubts": ["Some of these results are doubtful; see the notes after them."], "host": {"name": "OsAl", "structure": "CsCl type", "space_group": "Pm-3m (221)", "r²SCAN lattice constants, Å": [2.998, 2.998, 2.998], "r²SCAN bulk modulus, GPa": 253, "supercell": "108 sites, at least 12.72 Å from their images", "formation energy, eV per atom": {"r²SCAN": -0.44, "PBEsol": -0.35, "RPBE": -0.36, "optB86b-vdW": -0.37}, "r²SCAN mean Bader charges, e": {"Os": -2.29, "Al": 2.29}, "r²SCAN chemical potentials, in eV from the pure elements'": {"Os-rich": {"Os": 0.0, "Al": -0.89}, "Al-rich": {"Os": -0.89, "Al": 0.0}}}, "sites": {"on the Os site": {"solution energy, eV": {"against pure Os": {"r²SCAN": 3.14, "PBEsol": 2.78, "RPBE": 2.83, "optB86b-vdW": 2.75}, "Os-rich": {"r²SCAN": 3.14, "PBEsol": 2.78, "RPBE": 2.83, "optB86b-vdW": 2.75}, "Al-rich": {"r²SCAN": 2.26, "PBEsol": 2.08, "RPBE": 2.1, "optB86b-vdW": 2.02}}, "agreement": "r²SCAN, PBEsol, RPBE and optB86b-vdW put its value against pure Os from 2.75 to 3.14 eV, a spread of 12% of r²SCAN's value.", "in r²SCAN": {"guest's nearest atoms' distances, Å": {"Al": [2.84, 2.84, 2.84, 2.84, 2.84, 2.84, 2.84, 2.84], "Os": [2.96, 2.96, 2.96, 2.96, 2.98, 2.98]}, "guest's Bader charge, e": 0.76, "guest's Bader volume, Å³": 18.0, "guest's moment, μB": 0.0, "relaxation volume, Å³": 17.2, "those distances in the perfect crystal, Å": {"Al": [2.6, 2.6, 2.6, 2.6, 2.6, 2.6, 2.6, 2.6], "Os": [3.0, 3.0, 3.0, 3.0, 3.0, 3.0]}, "guest's distance from the site, Å": 0.0, "largest move of a host atom, Å": 0.25, "strain energy of the fixed cell, eV": 0.16, "atoms around the guest (x y z from it, Å)": "Al 1.64 -1.64 1.64; Al -1.64 -1.64 1.64; Al 1.64 1.64 1.64; Al 1.64 -1.64 -1.64; Al -1.64 1.64 1.64; Al -1.64 -1.64 -1.64; Al 1.64 1.64 -1.64; Al -1.64 1.64 -1.64; Os 0.00 2.96 0.00; Os 2.96 0.00 0.00; Os 0.00 -2.96 0.00; Os -2.96 0.00 0.00; Os 0.00 0.00 -2.98; Os 0.00 0.00 2.98"}}, "on the Al site": {"solution energy, eV": {"against pure Al": {"r²SCAN": 4.1, "PBEsol": 3.56, "RPBE": 3.84, "optB86b-vdW": 3.63}, "Os-rich": {"r²SCAN": 3.22, "PBEsol": 2.85, "RPBE": 3.12, "optB86b-vdW": 2.89}, "Al-rich": {"r²SCAN": 4.1, "PBEsol": 3.56, "RPBE": 3.84, "optB86b-vdW": 3.63}}, "agreement": "r²SCAN, PBEsol, RPBE and optB86b-vdW put its value against pure Al from 3.56 to 4.10 eV, a spread of 13% of r²SCAN's value.", "in r²SCAN": {"guest's nearest atoms' distances, Å": {"Os": [2.67, 2.67, 2.67, 2.67, 2.67, 2.67, 2.67, 2.67], "Al": [3.08, 3.08, 3.08, 3.08, 3.08, 3.08]}, "guest's Bader charge, e": 0.76, "guest's Bader volume, Å³": 15.2, "guest's moment, μB": 0.0, "relaxation volume, Å³": 13.0, "those distances in the perfect crystal, Å": {"Os": [2.6, 2.6, 2.6, 2.6, 2.6, 2.6, 2.6, 2.6], "Al": [3.0, 3.0, 3.0, 3.0, 3.0, 3.0]}, "guest's distance from the site, Å": 0.0, "largest move of a host atom, Å": 0.09, "strain energy of the fixed cell, eV": 0.09, "atoms around the guest (x y z from it, Å)": "Os 1.54 1.54 -1.55; Os 1.54 -1.54 -1.55; Os -1.54 -1.54 1.55; Os -1.54 1.54 1.55; Os -1.54 -1.54 -1.55; Os 1.54 1.54 1.55; Os -1.54 1.54 -1.55; Os 1.54 -1.54 1.55; Al 0.00 3.08 0.00; Al 3.08 0.00 0.00; Al 0.00 -3.08 0.00; Al -3.08 0.00 0.00; Al 0.00 0.00 3.08; Al 0.00 0.00 -3.08"}}}, "compared": {"Os-rich": {"lowest of these sites": {"r²SCAN": "Os site", "PBEsol": "Os site", "RPBE": "Os site", "optB86b-vdW": "Os site"}, "each route's highest saddle over the guest on its lowest site, eV": {"by Os vacancies": {"r²SCAN": 3.92, "PBEsol": 4.04, "RPBE": 3.64, "optB86b-vdW": 3.81}, "by Al vacancies": {"PBEsol": 5.87, "RPBE": 5.49, "optB86b-vdW": 5.56}}, "lowest of these routes": {"r²SCAN": "by Os vacancies", "PBEsol": "by Os vacancies", "RPBE": "by Os vacancies", "optB86b-vdW": "by Os vacancies"}}, "Al-rich": {"lowest of these sites": {"r²SCAN": "Os site", "PBEsol": "Os site", "RPBE": "Os site", "optB86b-vdW": "Os site"}, "each route's highest saddle over the guest on its lowest site, eV": {"by Os vacancies": {"r²SCAN": 3.04, "PBEsol": 3.34, "RPBE": 2.91, "optB86b-vdW": 3.08}, "by Al vacancies": {"PBEsol": 7.99, "RPBE": 7.67, "optB86b-vdW": 7.77}}, "lowest of these routes": {"r²SCAN": "by Os vacancies", "PBEsol": "by Os vacancies", "RPBE": "by Os vacancies", "optB86b-vdW": "by Os vacancies"}}}, "notes_on_the_results": {"doubts": ["The route by Os vacancies has doubts, which its own record lists.", "The route by Al vacancies has doubts, which its own record lists."]}, "run_times": ["r²SCAN relaxation of the perfect supercell, in our DFT code (108 atoms): 31 s on 16 vCPUs (AMD EPYC).", "r²SCAN single points at the full cutoff, on the fine mesh with a search for lower electronic states, and on the coarse mesh, in our DFT code, 3 runs (108 atoms): 37 to 62 s each on one H100.", "single points in PBEsol, RPBE, optB86b-vdW, in our DFT code, 3 runs (108 atoms): 10 to 16 s each on one H100.", "relaxations of a reference crystal or molecule in each functional, in our DFT code, 8 runs (1 to 4 atoms): 6 to 107 s each on 8 vCPUs (AMD EPYC, Intel Xeon).", "a search for single sites' forms with the learned potential PET-MAD-S 1.6, which only proposes structures, 2 runs (108 atoms): 53 to 57 s each on 4 vCPUs (AMD EPYC).", "r²SCAN relaxations of one site, in our DFT code, 2 runs (108 atoms): 43 to 49 s each on 8 vCPUs (AMD EPYC 9755)."]}